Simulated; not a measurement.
{"formula": "Y3Pd7Ge2", "space_group": "I4/mmm", "property": "optical response and colour of a metal", "method": {"name": "r²SCAN", "program": "dft", "known_error": "In our tests on 21 metals, its reflectance near 633 nm missed the measured one by 4 percentage points in the median, but by 19 to 28 in copper, TiN and AuAl₂, and in an earlier test by 38 in VN."}, "notes": ["The spectrum is that of independent particles, without local fields or spin–orbit coupling. The free electrons' damping isn't calculated, but taken as 0.1 eV. The transitions between bands are smeared by 0.1 eV, and their lifetimes, which would smooth peaks and dips, are left out.", "A reflectance is a flat surface's at normal incidence, and the colour is that of its mirror reflection in daylight. They and ε are means over polarisations. The film is free-standing and has that mean ε, and the sunlight is AM1.5G. The sphere is far smaller than the wavelength, and a value for a range is a mean over photon energy.", "The lowest plasmon is taken as the first energy at which ε₁ rises through zero with an ε₂ under 2, or under 5 if that zero is sharp. The strongest peak of energy loss can lie far higher. Over 8 eV ε₁ often grazes zero, so the plasmon can be many eV wide, and another zero could have counted. Its energy hasn't been tested against measurement."], "structure": {"cell": {"a": 4.016, "c": 27.361}, "sites": [["Y", "2a", 0, 0, 0], ["Y", "4e", 0, 0, 0.1745], ["Pd", "2b", 0, 0, 0.5], ["Pd", "4e", 0, 0, 0.2779], ["Pd", "8g", 0, 0.5, 0.0782], ["Ge", "4e", 0, 0, 0.3692]], "relaxed_in": "r²SCAN", "starting_structure": "a calculated one from the Alexandria database"}, "values": {"unscreened_plasma_energy_of_free_electrons_eV": 3.56, "least_unscreened_plasma_energy_over_polarisations_eV": 3.06, "polarisation_of_plasmon_and_onset": "across c", "lowest_plasmon_eV": 11.96, "interband_onset_eV": null, "reflectance_percent": {"450 nm": 48, "550 nm": 57, "633 nm": 53, "650 nm": 52}, "permittivity_at_633_nm": {"ε1": 3.7, "ε2": 22}, "interband_ε2": {"0.5 eV": 35, "0.75 eV": 28, "1 eV": 21, "1.25 eV": 21, "1.5 eV": 23, "2 eV": 22, "3 eV": 14, "5 eV": 7.5}, "colour_CIELAB": {"L*": 79, "a*": -3, "b*": 7, "C*": 7}, "sunlight_absorbed_by_an_opaque_piece_percent": 46, "daylight_through_a_10_nm_film_percent": 24, "width_of_hyperbolic_range_eV": 0.0, "absorption_of_a_small_sphere_in_water_um2_per_um3": {"400 to 700 nm": 16, "700 to 1350 nm": 5.4}, "mean_interband_ε2_from_800_to_2500_nm": 25}, "ground_state": {"method": "r²SCAN", "program": "dft", "energy_above_hull_meV_per_atom": 79, "magnetic_order": "none"}, "notes_on_the_results": {"notes": ["The free electrons' plasma energy is 3.56 eV (3.8 across c and 3.1 along c). The plasmon is given for light polarised across c, where the crystal conducts best. That polarisation's ε₁ first rises through zero at 1.03 eV, but with an ε₂ of 25 that is too damped to count as a plasmon. The lowest zero that is sharp, or has little loss, is the plasmon at 11.96 eV.", "For light polarised across c, the ε₂ of the transitions between bands is already over 1 at 0.3 eV, the lowest energy that is looked at, so no onset is given. A clear window, in which it stays under 1 just above the plasmon, is looked for only where the plasmon lies under 5 eV.", "The absorption of a small sphere of it in water has no strong, clear peak between 0.5 and 5 eV, but rises to 66 μm² per μm³ by 5 eV. The sphere's plasmon needs ε₁ near −3.5 and a small ε₂.", "From 3.67 eV to 4.80 eV, ε₁ is negative for one polarisation and positive for another, and that is the widest of several such stretches. But to count as hyperbolic it has to be larger in size than ε₂ in both, and no such range is 0.05 eV wide. Within that stretch it comes nearest at 4.20 eV, where ε is 1.1 + 8.1i across c and −3.2 + 7.9i along c."]}, "run_times": {"this_property": ["r²SCAN single point with independent-particle optics (12 atoms, 256 k-points, 128-point k-mesh for the optics, 211 bands, k·p interpolation between the k-points): 72 s on 4 vCPUs (AMD EPYC)."]}}